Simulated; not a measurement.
{"film": "Al3Sc", "face": "Al₃Sc(111)", "precursor": "Sc(MeCp)3", "co_reactants": ["AlH3(N(CH3)3)"], "abbreviations": {"MeCpH": "1-methylcyclopentadiene, C6H8", "MeCp": "methylcyclopentadienyl, C6H7"}, "about": "A calculated cycle of thermal atomic layer deposition (ALD), in growth on one face of the film itself, so it says nothing of nucleation on another material. Its values are calculated, and use a measurement only where they say so. The precursor and the process may never have been tried, and volatility wasn't calculated. * marks an adsorbed species, (g) a gas and (s) a solid. Formulas show which atoms are joined, and no multiple bonds.", "caveat": "In rev-vdW-DF2's tests of this slab with Cl, CO and an adatom, a finer k-mesh than the energies' moved an energy of adsorption by up to 0.03 eV (2.3%), a wider cell (where the site was the same) by 0.04 eV (2.8%), and more held layers by 0.11 eV (7.6%), where the percentages are of those energies' mean size.", "series": ["Thermal ALD on Al₃Sc(111) with AlH3(N(CH3)3), in which the metal's precursor changes", "Thermal ALD on Al₃Sc(111) from Sc(MeCp)3, in which the co-reactant changes", "Thermal ALD from Sc(MeCp)3 and AlH3(N(CH3)3), in which the film or its face changes"], "conditions": "Sc(MeCp)3 at 10 Pa for 2 s, then AlH3(N(CH3)3) at 100 Pa for 10 s, each followed by 5 s in vacuum.", "method": {"slab": "The slab was cut from the crystal at rev-vdW-DF2's lattice (a = 4.094 Å), and is 7.3 Å thick, with its lowest 50% of atoms held and Al and Sc outermost. In rev-vdW-DF2 it had the lowest surface energy of 9 endings of 5 low-index faces that aren't polar, each in its smallest cell, at chemical potentials midway between those of the film's equilibria with its two neighbouring solids.", "dft": "Plane-wave PAW DFT in our DFT code. Each adsorbed fragment and each step was calculated alone on a slab about 11 to 14 Å wide. Learned potentials proposed poses and paths, and rev-vdW-DF2 gave the structures and the adsorbates' harmonic vibrations. r²SCAN+rVV10, optB88-vdW and RPBE are single points on those. optB88-vdW is close kin to rev-vdW-DF2, so their agreement shows little. RPBE has no dispersion, and can leave a molecule unbound on those structures, which acts as a false barrier to its landing, so its kinetics means little for bulky precursors.", "network": "The steps were listed by rule: the loss of each ligand, the scissions of small fragments, chosen transfers of H and of ligands, and the ways to volatile products. A step outside that list may be faster. A metal complex or silane that any of our cycles doses is taken only in the pose in which it lands, even where a step makes it on the face. Some have a form that is lower by 0.2 to about 2 eV, so such a step can be far too slow. A larger ligand breaks down only by the one or two routes that a rough search with the learned potential PET-MAD found easiest, and takes H in one order. That choice matters: for one Ru precursor, adding other cycles' carbon fragments cut the growth 7 to 600 times, and the precursor's own deposition thousands of times. The co-reactant by itself runs on all this cycle's steps, which depend on the precursor's ligands, so its own deposit, and whether growth counts as self-limited, can differ greatly between cycles on one face.", "rates": "Harmonic transition-state theory, on the adsorbates' own modes less a saddle's lowest, with those under 50 cm⁻¹ raised to that, and ideal gases with their full entropy. There's no tunnelling, and equivalent paths count once. Diffusion and a molecule's landing in its adsorbed state are assumed to have no barrier. An atom joins or leaves a solid, with no barrier, as a bare adatom. On a flat face a lone one usually lies well above the solid, so the last ligand may leave more easily at a real step or island. A metal atom can also do so with one of the face's O, as at a kink, and in a further run with one halogen. Either can give etching, which may or may not be real. Where DFT's layers of a compound film's own elements, or of Al or Zn, gather into islands, atoms also pass straight between those and the solids, which can speed etching as well as growth, though a step's values are a lone adatom's. Other atoms first have to leave theirs.", "simulation": "Our own mean-field rate equations, with 15 sites a nm² and nothing fitted to measurements, ran from the clean face for up to 100 cycles. Residues can go on building up for thousands, so even a growth that isn't marked as still changing may later fall, or stop. By-products never return, one with a metal, Si or B but no C or H leaves no faster than its vapour pressure in that functional allows (where it isn't also a reactant, and the calculated solids and 100 Pa of O2 can make it up; RPBE's is often many powers of ten above the others', and can give false etching), and the face keeps its structure. In a cycle, residues stay on top and block the face, and a solid that their chemical potentials favour is only noted. The precursor was also run by itself, on the steps that all its cycles on this face share, and once more with its metal's carbides, nitrides, oxides and phosphides free to grow and one atomic layer of the film within reach. Any carbon of its own can also become graphite, with no barrier, in a third such run, and in no other. In those three its own O, and its N except on a nitride, are crowded as its other fragments are. No other solid has a surface of its own, so the model can miss the growth of an oxide that ends a real window. The cycles ended sooner only where they repeated exactly, or were very slow to integrate. Any others are marked as still changing if their deposit varied by over 5% plus 0.005 atoms a nm² in the last 30, unless they swing. A swing's mean can depend on the time steps. The metal and each calculated compound of the film's two elements can grow, with no barrier to nucleation or to mixing, though a bare metal atom reaches a compound only through its pure solid, and one atomic layer of the earlier film can react in each cycle, or in the whole of a reactant's run by itself. Many windows rest on that depth. Bare foreign adatoms that are under 1e-20 a site name no solid, unless the face also holds islands of them, or bare carbon chains.", "crowding": "A fragment's binding weakens as in DFT's layers of it, or of one with the same two or more atoms other than H, and steeply beyond the densest, which a small cell can make too sharp for a large ligand. Any other, and NH3, is raised by the layer's spreading pressure times its van der Waals footprint, and if it's volatile by at most its binding. Any attraction in DFT's layers is left out, unless single atoms gather into islands. A gas with a calculated vapour pressure counts as volatile above 1e-4 Pa, a sharp switch that can itself start or stop the growth. Only this cycle's own layers lend their curves, so another cycle on this face may crowd the same fragment differently. A molecule that may lie on top of the layer takes almost no room, so one that evaporates slowly can pile up past a layer. A metal complex's saddle is raised as its reactants are, and any other by the mean of its two sides. There are no hydrogen bonds between unlike species, so NH3 and H2O are hindered too much. In 5678 of our rev-vdW-DF2 calculations of a fragment or a saddle in a layer of another, made after this rule was chosen, the mean rise was 0.52 eV, and 0.80 eV by this rule, whose mean error was 0.50 eV (77% of the rises' mean size). 40% of those layers were of O, CO, Cl or F, and 75% on pure metals. A full layer can jam, since a step's products need their whole size in it, which can give a false lack of growth. Growth can be very sensitive to those sizes: making one residue 7% smaller cut one cycle's a hundredfold, and giving fragments that differ only in H their own sizes, in place of one, moved some onsets by over 200 K, in several functionals alike. The model also assumes that H crowds only H, that bare metal atoms crowd only each other, that a co-reactant's own O, N, halogen, Si, B, Al or Zn species crowd only each other (but for O beside a halide or oxide precursor), and that all the rest crowd each other. In DFT's layers those groups do crowd each other. The assumption stands in for a real layer's defects and for reactions on top of it, so the groups' amounts can add up to more than a real face holds. One further run has a single group. Where a layer was calculated in two cells, and its lone fragment binds more strongly in the wider one than in the narrower, that gain is left out, as is any smaller repulsion. Once off its Al, the alane's amine is crowded with the precursor's residues, on its own layer's curve, but is raised by at most its binding."}, "checks_against_measurements": ["This model missed our pass mark against published processes (70% of each outcome right, and temperatures within 50 K, better than guessing their median and 75% in order). So did an earlier version, whose cases guided its changes. It ran at its own doses, on flat faces, and is fitted to no case, but wasn't built blind to any. Growth counted, self-limited or not, at any temperature that the paper tried, unless one foreign solid stayed favoured. The figures are rev-vdW-DF2's. Its new cases are too few for a pass. Of 6 processes that grew the metal, it grew it in 3, but all of those are just old cases with one more dose. In 6 that grew an oxide or a nitride, it grew no metal, but nothing else either. For 7 precursors, its temperatures of decomposition were a mean 219 K from the published ones (42% of the absolute temperature; +162 K with its sign), or 120 K (23%; +40 K) if their carbon can become graphite, against 85 K for guessing their median. Many of the published ones are only upper bounds, and one is disputed. On the old cases, which are no test of the changes, it grew the metal in 19 of the 24 that did (RPBE in 4, and rev-vdW-DF2 in 2 if every adsorbate crowds every other), and wrongly in 3 of the 11 that didn't. It was off by 78 K (16%; +58 K) in 18 lowest reported temperatures of growth, against 47 K for guessing, and by 267 K (50%; +255 K) in 8 of decomposition, or 126 K (24%; +37 K) with graphite, against 86 K. Temperatures outside 50 to 650 °C count as those ends, and without graphite 9 of the 15 precursors didn't decompose below 650 °C. Most of the processes that grew the metal burn the ligands of Ru, Rh or Ir, and none confirms the model's growth from a chloride, or of a silicide or an aluminide.", "Against the tabulated enthalpies of 26 whole reactions of 12 precursors (halides, carbonyls and RuO₄), for each molecule of precursor, the mean absolute error was 1.57 eV (47% of the mean size) in rev-vdW-DF2, 1.59 (47%) in r²SCAN+rVV10, 1.94 (57%) in optB88-vdW and 1.76 (52%) in RPBE. Every one was too far uphill in every method, so the methods' spread doesn't show this error. VASP repeated three of them in all but RPBE, and was a further 0.05 to 0.36 eV uphill (2% to 13% of the error). In rev-vdW-DF2, 93 differences between them of over 0.3 eV (5.1 on average) were 15% off, and 95% had the right sign. So rev-vdW-DF2 missed our pass mark (0.5 eV and 15%). For 3 that burn two precursors' ligands, the mean absolute error was 5.53 eV (8.9% of the mean size) in rev-vdW-DF2, 4.46 (7.1%) in r²SCAN+rVV10, 5.67 (9.1%) in optB88-vdW and 4.88 (7.8%) in RPBE. So rev-vdW-DF2 missed our pass mark (the same).", "Against 15 barriers of small molecules on Ru, Rh, Ir and NiAl, derived from measurements (three are those of functionals that match molecular beams, one of them RPBE), the mean absolute error was 0.41 eV (46% of the mean size) in rev-vdW-DF2, 0.50 (55%) in r²SCAN+rVV10, 0.35 (39%) in optB88-vdW and 0.16 (18%) in RPBE. On average rev-vdW-DF2 put the 7 from the gas 0.56 eV (77%) too low, the 5 splittings on the surface 0.29 eV (31%) too low and the 3 recombinations 0.28 eV (22%) too high. In rev-vdW-DF2, 29 differences between them of over 0.2 eV (0.87 on average) were 58% off, and 86% had the right sign. So rev-vdW-DF2 missed our pass mark (0.2 eV and 25%, with differences under 50% off and 85% right in sign). RPBE met it. Trends between faces are barely tested. No measured case had a halogen, a precursor or a large ligand, or was on Mo or a silicide.", "Against 9 binding energies of H, O and small molecules on Ru, Rh and Ir, derived from measurements, the mean absolute error was 0.33 eV (29% of the mean size) in rev-vdW-DF2, 0.49 (43%) in r²SCAN+rVV10, 0.33 (29%) in optB88-vdW and 0.29 (25%) in RPBE. In rev-vdW-DF2, all of them were too strong. RPBE's error is mostly that of NH₃ and two alkanes, which it binds too weakly or not at all. In rev-vdW-DF2, 7 differences between them of over 0.2 eV (0.61 on average) were 25% off, and 100% had the right sign. So rev-vdW-DF2 missed our pass mark (0.2 eV and 25%, with differences under 50% off and 85% right in sign). Trends between faces are barely tested. No measured case had a halogen, a precursor or a large ligand, or was on Mo or a compound."], "this_network": {"fragments": 78, "steps": {"with a saddle": 109, "with no saddle on their lowest proposed path": 2, "with an estimated top": 3}, "layers": 15}, "how_steps_are_given": "Each functional's list is the reaction energy and the barrier (electronic, in eV), and log10 of the rate constant per second at 200, 300 and 400 °C. All are for the bare face, and count from reactants that lie apart, so crowding changes them. A rate is the constant times each reactant's coverage, and a landing's is for one site at its dose's pressure. The bonds and the prefactor are rev-vdW-DF2's, and the prefactor goes with the electronic barrier at 300 °C. The lists of fastest steps rank only scissions, chosen transfers and desorption, and not additions or most other reverse steps, which may be faster.", "cycle": {"simulation": "rev-vdW-DF2's at 400 °C", "outcome": "the cycles deposit an excess of the co-reactant's metal, with solid AlN favoured; the co-reactant by itself, from the clean face, goes on depositing its own metal", "route": "A closed route for one unit of film, which doesn't run at any useful rate. It's pieced together from the commonest steps in any of that simulation's cycles, with a preference for taking up a co-reactant and for ordinary by-products.", "net": {"reaction": "Sc(MeCp)3(g) + 3 AlH3(N(CH3)3)(g) → Al3Sc(s) + 3 cyclo[C(CH2)CHCHCHCH](g) + 3 N(CH3)3(g) + 6 H2(g)", "electronic energy, and free energy at 200, 300 and 400 °C with each gas at 1 bar, in eV": {"rev-vdW-DF2": [5.46, -0.13, -1.15, -2.18], "r²SCAN+rVV10": [6.2, 0.61, -0.41, -1.44], "optB88-vdW": [6.05, 0.45, -0.57, -1.6], "RPBE": [3.7, -1.89, -2.91, -3.94]}, "agreement": "The functionals agree on the sign at 300 °C, where they differ by up to 2.50 eV, or 198% of its mean size.", "by_other_methods": {"about": "Enthalpy at 298 K, partly from measurement. The gases and the solid's free atoms are in each method, in Gaussians, with rev-vdW-DF2's vibrations. The atoms condense by their elements' measured enthalpies of sublimation (CRC Handbook, 2000), and a compound forms from its elements in rev-vdW-DF2. It has no spin–orbit coupling, whose lowering of a heavy atom would put deposition further downhill. No rate or simulation uses it. Against the tabulated enthalpies of 12 reductions of gaseous halides and oxides by H₂, the mean absolute error was 0.46 eV (20% of the mean size) in ωB97M-V, 0.55 (23%) in ωB97M(2) and 0.35 (15%) in CCSD(T). So ωB97M-V missed our pass mark (0.5 eV and 15%). On the 26 reactions by which the slabs' methods were checked, the mean absolute error was 0.72 eV (21% of the mean size) in ωB97M-V, 0.85 (25%) in ωB97M(2) and 0.32 (9.4%) in CCSD(T). On the 3 that burn ligands, the mean absolute error was 1.68 eV (2.7% of the mean size) in ωB97M-V, 1.68 (2.7%) in ωB97M(2) and 0.32 (2.1%) in CCSD(T) (on the 1 that gave a value). No scored case had Rh or Ir.", "enthalpy_at_25_°C_eV": {"CCSD(T)": 5.71, "ωB97M-V": 5.87, "ωB97M(2)": 5.98}}}, "doses": [{"dose": "Sc(MeCp)3", "sum": "Sc(MeCp)3(g) + 3 Al* → Al3Sc(s) + 3 cyclo[C(CH2)CHCHCHCH](g) + 3/2 H2(g)", "steps": [{"step": "Sc(MeCp)3(g) → Sc(MeCp)3*", "rev-vdW-DF2": [-1.63, 0.0, 3.7, 3.6, 3.6], "r²SCAN+rVV10": [-1.64, 0.0, 3.7, 3.6, 3.6], "optB88-vdW": [-1.71, 0.0, 3.7, 3.6, 3.6], "RPBE": [-0.14, 0.0, -1.6, -1.6, -1.7]}, {"step": "Sc(MeCp)3* → Sc(MeCp)2* + (MeCp)*", "note": "Its top isn't a converged saddle, but is held where a learned potential's was.", "rev-vdW-DF2": [-0.78, 4.6, 6.0, 7.0], "r²SCAN+rVV10": [-0.76, 0.86, 3.9, 5.4, 6.4], "optB88-vdW": [-0.67, 0.84, 4.1, 5.6, 6.6], "RPBE": [-0.15, 1.33, -1.2, 1.2, 2.9], "log10_prefactor": 12.9}, {"step": "Sc(MeCp)2* → Sc(MeCp)* + (MeCp)*", "note": "Its top is the highest of several saddles.", "rev-vdW-DF2": [-0.1, 0.54, 7.4, 8.4, 9.2], "r²SCAN+rVV10": [-0.1, 0.64, 6.4, 7.6, 8.4], "optB88-vdW": [-0.07, 0.54, 7.5, 8.5, 9.2], "RPBE": [-0.3, 0.35, 9.4, 10.1, 10.6], "bonds_at_the_saddle": "Sc–C 4.23 Å", "log10_prefactor": 13.2}, {"step": "Sc(MeCp)* → Sc(cyclo[C(CH2)CHCHCHCH])* + H*", "rev-vdW-DF2": [0.21, 1.0, 3.6, 5.2, 6.4], "r²SCAN+rVV10": [0.19, 1.09, 2.7, 4.5, 5.7], "optB88-vdW": [0.23, 1.03, 3.3, 4.9, 6.1], "RPBE": [0.54, 1.14, 2.1, 4.0, 5.3], "bonds_at_the_saddle": "C–H 1.75 Å", "log10_prefactor": 14.0}, {"step": "Sc(cyclo[C(CH2)CHCHCHCH])* → Sc* + cyclo[C(CH2)CHCHCHCH]*", "note": "Its top is the highest of several saddles.", "rev-vdW-DF2": [1.16, 1.93, -7.4, -3.8, -1.3], "r²SCAN+rVV10": [1.39, 2.31, -11.5, -7.2, -4.2], "optB88-vdW": [1.19, 1.94, -7.6, -4.0, -1.4], "RPBE": [1.44, 2.21, -10.5, -6.3, -3.4], "bonds_at_the_saddle": "Sc–C 4.13 Å", "log10_prefactor": 13.1}, {"step": "(MeCp)* → cyclo[C(CH2)CHCHCHCH]* + H*", "times": "2", "rev-vdW-DF2": [0.07, 1.32, 0.5, 2.6, 4.2], "r²SCAN+rVV10": [0.02, 1.33, 0.4, 2.5, 4.1], "optB88-vdW": [0.08, 1.35, 0.2, 2.4, 3.9], "RPBE": [0.29, 1.45, -1.0, 1.4, 3.2], "bonds_at_the_saddle": "C–H 1.65 Å", "log10_prefactor": 14.2}, {"step": "cyclo[C(CH2)CHCHCHCH]* → cyclo[C(CH2)CHCHCHCH](g)", "times": "3", "rev-vdW-DF2": [2.49, 2.49, -7.9, -3.4, -0.3], "r²SCAN+rVV10": [2.62, 2.62, -9.3, -4.6, -1.3], "optB88-vdW": [2.45, 2.45, -7.4, -3.0, 0.0], "RPBE": [1.2, 1.2, 5.8, 7.9, 9.3], "log10_prefactor": 18.5}, {"step": "2 H* → H2*", "times": "3/2", "note": "Its top is the highest of several saddles.", "rev-vdW-DF2": [0.59, 1.05, 2.3, 4.3, 5.6], "r²SCAN+rVV10": [0.71, 1.14, 1.3, 3.5, 4.9], "optB88-vdW": [0.6, 1.1, 1.8, 3.8, 5.2], "RPBE": [0.52, 1.03, 2.5, 4.4, 5.8], "bonds_at_the_saddle": "H–H 1.01 Å", "log10_prefactor": 13.5}, {"step": "H2* → H2(g)", "times": "3/2", "rev-vdW-DF2": [0.28, 0.28, 11.8, 12.1, 12.3], "r²SCAN+rVV10": [0.3, 0.3, 11.5, 11.9, 12.2], "optB88-vdW": [0.27, 0.27, 11.9, 12.2, 12.4], "RPBE": [0.09, 0.09, 13.0, 13.1, 13.1], "log10_prefactor": 14.6}, {"step": "Sc* → Sc(s)", "reaction_energy_eV": {"rev-vdW-DF2": -0.43, "r²SCAN+rVV10": -0.4, "optB88-vdW": -0.45, "RPBE": -0.41}}, {"step": "1/3 Sc(s) + Al* → 1/3 Al3Sc(s)", "times": "3", "reaction_energy_eV": {"rev-vdW-DF2": -0.69, "r²SCAN+rVV10": -0.7, "optB88-vdW": -0.63, "RPBE": -0.69}}]}, {"dose": "AlH3(N(CH3)3)", "sum": "3 AlH3(N(CH3)3)(g) → 3 Al* + 3 N(CH3)3(g) + 9/2 H2(g)", "steps": [{"step": "AlH3(N(CH3)3)(g) → AlH3(N(CH3)3)*", "times": "3", "rev-vdW-DF2": [-1.5, 0.0, 4.9, 4.9, 4.9], "r²SCAN+rVV10": [-1.63, 0.0, 4.9, 4.9, 4.9], "optB88-vdW": [-1.5, 0.0, 4.9, 4.9, 4.9], "RPBE": [-0.69, 0.0, 4.9, 4.9, 4.9]}, {"step": "AlH3(N(CH3)3)* → AlH2(N(CH3)3)* + H*", "times": "3", "note": "Its lowest proposed path had no saddle. Any further barrier is the height of a pose on that path over the lowest one.", "rev-vdW-DF2": [-0.47, 0.0, 13.0, 13.1, 13.1], "r²SCAN+rVV10": [-0.5, 0.0, 13.0, 13.1, 13.1], "optB88-vdW": [-0.45, 0.0, 13.0, 13.1, 13.1], "RPBE": [-0.44, 0.0, 13.0, 13.1, 13.1], "log10_prefactor": 13.1}, {"step": "AlH2(N(CH3)3)* → AlH(N(CH3)3)* + H*", "times": "3", "rev-vdW-DF2": [-0.03, 0.39, 9.3, 10.0, 10.4], "r²SCAN+rVV10": [-0.12, 0.34, 9.9, 10.5, 10.8], "optB88-vdW": [0.01, 0.45, 8.8, 9.5, 10.0], "RPBE": [0.03, 0.42, 9.1, 9.8, 10.3], "bonds_at_the_saddle": "Al–H 1.98 Å", "log10_prefactor": 13.4}, {"step": "AlH(N(CH3)3)* → AlH* + N(CH3)3*", "times": "3", "rev-vdW-DF2": [0.01, 0.58, 7.8, 8.8, 9.5], "r²SCAN+rVV10": [-0.01, 0.62, 7.4, 8.5, 9.2], "optB88-vdW": [-0.02, 0.54, 8.2, 9.2, 9.8], "RPBE": [0.07, 0.4, 9.7, 10.4, 10.8], "bonds_at_the_saddle": "Al–N 3.19 Å", "log10_prefactor": 13.9}, {"step": "N(CH3)3* → N(CH3)3(g)", "times": "3", "rev-vdW-DF2": [1.02, 1.02, 6.6, 8.2, 9.4], "r²SCAN+rVV10": [1.1, 1.1, 5.8, 7.6, 8.8], "optB88-vdW": [1.09, 1.09, 5.9, 7.6, 8.9], "RPBE": [0.22, 0.22, 13.0, 13.1, 13.1], "log10_prefactor": 17.2}, {"step": "AlH* → Al* + H*", "times": "3", "rev-vdW-DF2": [-0.26, 0.33, 9.8, 10.3, 10.7], "r²SCAN+rVV10": [-0.28, 0.41, 8.9, 9.6, 10.1], "optB88-vdW": [-0.23, 0.36, 9.4, 10.0, 10.5], "RPBE": [-0.19, 0.42, 8.9, 9.6, 10.1], "bonds_at_the_saddle": "Al–H 2.21 Å", "log10_prefactor": 13.2}, {"step": "2 H* → H2*", "times": "9/2", "values": "as above"}, {"step": "H2* → H2(g)", "times": "9/2", "values": "as above"}]}]}, "competing_reactions": {"fastest_steps_of_each_reactant_and_ligand": {"Sc(MeCp)3*": [{"step": "Sc(MeCp)3* → Sc(MeCp)2* + (MeCp)*", "values": "as above"}, {"step": "Sc(MeCp)3* → Sc(MeCp)3(g)", "rev-vdW-DF2": [1.63, 1.63, 2.3, 5.2, 7.2], "r²SCAN+rVV10": [1.64, 1.64, 2.2, 5.1, 7.1], "optB88-vdW": [1.71, 1.71, 1.5, 4.5, 6.7], "RPBE": [0.14, 0.14, 13.0, 13.1, 13.1], "log10_prefactor": 19.5}, {"step": "Sc(MeCp)3* → Sc(cyclo[C(CH2)CHCHCHCH])(MeCp)2* + H*", "rev-vdW-DF2": [-0.34, 1.21, 2.1, 4.1, 5.5], "r²SCAN+rVV10": [-0.32, 1.26, 1.5, 3.6, 5.0], "optB88-vdW": [-0.29, 1.23, 1.9, 3.9, 5.3], "RPBE": [0.68, 1.27, 1.4, 3.5, 5.0], "bonds_at_the_saddle": "C–H 1.68 Å", "log10_prefactor": 14.7}], "AlH3(N(CH3)3)*": [{"step": "AlH3(N(CH3)3)* → AlH2(N(CH3)3)* + H*", "values": "as above"}, {"step": "AlH3(N(CH3)3)* → AlH3* + N(CH3)3*", "rev-vdW-DF2": [-0.04, 0.65, 7.0, 8.2, 9.0], "r²SCAN+rVV10": [-0.02, 0.76, 5.9, 7.2, 8.2], "optB88-vdW": [-0.02, 0.63, 7.3, 8.4, 9.2], "RPBE": [0.14, 0.52, 8.5, 9.4, 10.0], "bonds_at_the_saddle": "Al–N 3.50 Å", "log10_prefactor": 13.9}, {"step": "AlH3(N(CH3)3)* → AlH3(N(CH3)3)(g)", "rev-vdW-DF2": [1.5, 1.5, 1.8, 4.4, 6.2], "r²SCAN+rVV10": [1.63, 1.63, 0.4, 3.3, 5.3], "optB88-vdW": [1.5, 1.5, 1.8, 4.4, 6.2], "RPBE": [0.69, 0.69, 10.4, 11.5, 12.2], "log10_prefactor": 17.6}], "(MeCp)*": [{"step": "(MeCp)* → cyclo[C(CH2)CHCHCHCH]* + H*", "values": "as above"}], "N(CH3)3*": [{"step": "N(CH3)3* → N(CH3)3(g)", "values": "as above"}, {"step": "N(CH3)3* → CH3N(CH2)CH3* + H*", "rev-vdW-DF2": [-0.01, 1.23, 1.7, 3.7, 5.1], "r²SCAN+rVV10": [-0.04, 1.33, 0.7, 2.8, 4.4], "optB88-vdW": [0.0, 1.29, 1.1, 3.2, 4.7], "RPBE": [0.23, 1.42, -0.2, 2.1, 3.7], "bonds_at_the_saddle": "C–H 1.65 Å", "log10_prefactor": 14.6}]}, "the_precursor_alone": {"about": "One dose and purge of the precursor on the clean face at 400 °C, in rev-vdW-DF2's simulation.", "gases_given_off_less_taken_up_per_nm2": {"H2(g)": 5.8, "Sc(MeCp)3(g)": -0.82, "cyclo[C(CH2)CHCHCHCH](g)": 0.33}, "left_on_each_nm2": {"C2*": 3.8, "C*": 1.7, "Sc(cyclo[C(CH2)CHCHCHCH])*": 0.57, "Al*": 0.16}, "one_of_its_routes": "Sc(MeCp)3(g) → Sc(cyclo[C(CH2)CHCHCHCH])* + 2 cyclo[C(CH2)CHCHCHCH](g) + 3/2 H2(g)", "steps": [{"step": "Sc(MeCp)3(g) → Sc(MeCp)3*", "values": "as above"}, {"step": "Sc(MeCp)3* → Sc(MeCp)2* + (MeCp)*", "values": "as above"}, {"step": "Sc(MeCp)2* → Sc(MeCp)* + (MeCp)*", "values": "as above"}, {"step": "Sc(MeCp)* → Sc(cyclo[C(CH2)CHCHCHCH])* + H*", "values": "as above"}, {"step": "(MeCp)* → cyclo[C(CH2)CHCHCHCH]* + H*", "times": "2", "values": "as above"}, {"step": "cyclo[C(CH2)CHCHCHCH]* → cyclo[C(CH2)CHCHCHCH](g)", "times": "2", "values": "as above"}, {"step": "2 H* → H2*", "times": "3/2", "values": "as above"}, {"step": "H2* → H2(g)", "times": "3/2", "values": "as above"}]}, "by_thermodynamics": {"about": "Each reactant's most favourable overall reaction by itself or with the film, whatever its rate, among the calculated solids and this network's gases, by rev-vdW-DF2's free energy at 300 °C.", "Sc(MeCp)3": {"reaction": "8 Al3Sc(s) + Sc(MeCp)3(g) → 6 Al4C3(s) + 9 ScH2(s) + 3/2 H2(g)", "electronic energy, and free energy at 200, 300 and 400 °C with each gas at 1 bar, in eV": {"rev-vdW-DF2": [-10.09, -10.74, -10.38, -10.03], "r²SCAN+rVV10": [-12.29, -12.94, -12.57, -12.22], "optB88-vdW": [-13.68, -14.34, -13.97, -13.62], "RPBE": [-1.08, -1.73, -1.36, -1.01]}, "agreement": "The functionals agree on the sign at 300 °C, where they differ by up to 12.61 eV, or 132% of its mean size."}, "AlH3(N(CH3)3)": {"reaction": "Al3Sc(s) + AlH3(N(CH3)3)(g) → Al4C3(s) + ScN(s) + 6 H2(g)", "electronic energy, and free energy at 200, 300 and 400 °C with each gas at 1 bar, in eV": {"rev-vdW-DF2": [-2.34, -5.94, -6.46, -7.01], "r²SCAN+rVV10": [-2.58, -6.18, -6.71, -7.25], "optB88-vdW": [-2.86, -6.46, -6.99, -7.53], "RPBE": [-0.95, -4.55, -5.07, -5.62]}, "agreement": "The functionals agree on the sign at 300 °C, where they differ by up to 1.92 eV, or 30% of its mean size."}}, "decomposition_in_the_gas": {"method": "Single points in Gaussian bases in our DFT code, on PBE0-D3(BJ) structures, for the single steps that a search with the learned potential OrbMol-v2 found likeliest. Saddles have transition-state theory's rates, and bonds that break without one a ceiling, from rejoining at every collision. The rates are for 10 Pa of the vapour in 100 Pa of N2, and are forward ones alone, so less is lost where the products rejoin. Surfaces, chains and routes of several steps aren't counted, and can be far faster. Against 5 measured rates of silanes' and aluminium alkyls' eliminations at high pressure, the rates were off by a mean factor of 18.1 in ωB97M-V, 19.8 in PBE0-D3(BJ) and 86.0 in r²SCAN-D4. As free-energy barriers, in ωB97M-V, 8 differences between them of over 0.2 eV (0.68 on average) were 29% off, and 100% had the right sign. So ωB97M-V missed our pass mark (tenfold, with differences under 50% off and 85% right in sign). No transition metal's rate was checked, nor the slowing at low pressure. These rates aren't in the simulation.", "Sc(MeCp)3": {"fastest_at_400_°C": "Sc(MeCp)3 → Sc(MeCp)2 + MeCp", "doubts": ["The total lacks Sc(MeCp)3 → ScH(MeCp)2 + cyclo[C(CH2)CHCHCHCH], which has no rate but may be faster."], "log10 of a ceiling on the calculated channels' forward rate per second at 200, 300 and 400 °C": {"ωB97M-V": [-8.9, -5.0, -1.7], "PBE0-D3(BJ)": [-5.7, -2.4, -0.1], "r²SCAN-D4": [-4.4, -1.4, 0.8], "ωB97M(2)": [-8.0, -4.4, -1.8], "CCSD(T)": [-7.2, -3.8, -1.3]}}, "AlH3(N(CH3)3)": {"fastest_at_400_°C": "AlH3(N(CH3)3) → AlH3 + N(CH3)3", "log10 of a ceiling on the calculated channels' forward rate per second at 200, 300 and 400 °C": {"ωB97M-V": [2.3, 4.2, 5.3], "PBE0-D3(BJ)": [2.3, 4.2, 5.3], "r²SCAN-D4": [2.0, 4.1, 5.2], "ωB97M(2)": [2.2, 4.2, 5.3], "CCSD(T)": [2.1, 4.1, 5.3]}}}}, "simulated_growth": {"about": "Simulated every 25 °C. Growth is the metal's atoms a nm² in the last cycle, and counts from 0.15. It's unlimited, as in chemical vapour deposition, if it's over 30 or if a dose of the precursor by itself still deposits over a quarter as much after 200 to 1,900 s of it, on the shared steps, which lack any traps or routes that this cycle's add. That deposit may then still be changing, by tenfold or more. What one reactant deposits otherwise is named at about that share, and etching is a net loss of the metal. Such rates assume an endless supply of gas. Self-limited growth needn't be saturated, since the cycle may clear the residues that stop a reactant by itself. A window is where growth is self-limited, the metal's share of the deposit is within 9 at.% of the film's, the precursor doesn't go on depositing with its residues, and no foreign solid is named. One is named only if it's favoured at the end of every dose (in unlimited growth, of the precursor's), among the elements and the incomplete set of compounds, nearly all binary, that were calculated. The face also has to hold over one atom a nm² of each of its foreign elements, even if only in whole ligands, so a solid may be favoured within a window too. Of several, the one that gains most for each of its atoms is named, though another may be more stable. All four functionals put every checked deposition from a halide, a carbonyl or RuO4 too far uphill, by about half of its enthalpy's mean size, so a lack of growth, or etching, may be false even where they agree.", "doubt": "Any metal from the precursor by itself grows at this compound face's rates, though it would soon cover the face, so such growth may be false. As the precursor lands, a ligand already lets go of much of its hold on the metal, so its binding includes that, and its first barriers aren't those of the whole molecule. Whether a search finds such a form is partly chance, and can make similar precursors' binding differ by over 2 eV. The precursor's carbon has no sink in the model's main runs, so any that stays shuts the face, and limits the growth by assumption. A lack of deposition by the precursor alone, or a window's upper end, is therefore no sign that it's stable. In the other limit, if its carbon can also become graphite with no barrier, which may be too easy, the precursor alone first goes on depositing at 375 °C in rev-vdW-DF2. Only bare C atoms and chains become graphite, so any other fragments can jam the face, and delay that by over 100 K. Near or below the simulated amounts of N*, DFT's layers rebuild the face or react, so their saturation is unsure, and a real face may go on reacting.", "rev-vdW-DF2": {"outcomes": {"50 to 75 °C": "the cycles deposit an excess of the co-reactant's metal; the co-reactant by itself, from the clean face, goes on depositing its own metal", "100 to 250 °C": "the cycles deposit an excess of the co-reactant's metal, with solid Al4C3 favoured; the co-reactant by itself, from the clean face, goes on depositing its own metal", "275 °C": "the cycles deposit an excess of the co-reactant's metal, with solid Al4C3 favoured", "300 °C": "the cycles deposit an excess of the co-reactant's metal, with solid AlN favoured", "325 to 425 °C": "the cycles deposit an excess of the co-reactant's metal, with solid AlN favoured; the co-reactant by itself, from the clean face, goes on depositing its own metal", "450 to 650 °C": "the cycles deposit an excess of the co-reactant's metal, off the film's composition, with solid AlN favoured; the co-reactant by itself, from the clean face, goes on depositing its own metal"}, "°C": [100, 150, 200, 250, 300, 350, 400], "Sc in a cycle": [0, 0, 0, 0, 0.005, 0.023, 0.03], "Al in a cycle": [230000, 2000000, 9100000, 12000000, 12000000, 5800, 20000], "Sc from the precursor alone, with no sink for its carbon": [0, 0, 0, 0, 0, 0.012, 0.015], "Sc from the precursor alone, if its residues can form solids, and its carbon graphite, with no barrier": [0, 0, 0, 0, 0, 0.064, 0.83], "atoms from AlH3(N(CH3)3) alone, in one dose after a long exposure of the clean face": [230000, 2000000, 9000000, 8400000, 0, 100, 5800], "still_changing_in_the_last_cycle": "350 °C", "C left in broken ligands by its first dose": [1.8, 11, 13, 16, 17, 16, 13]}, "r²SCAN+rVV10": {"outcomes": {"50 to 75 °C": "the cycles deposit an excess of the co-reactant's metal; the co-reactant by itself, from the clean face, goes on depositing its own metal", "100 to 325 °C": "the cycles deposit an excess of the co-reactant's metal, with solid Al4C3 favoured; the co-reactant by itself, from the clean face, goes on depositing its own metal", "350 to 525 °C": "the cycles deposit an excess of the co-reactant's metal, with solid AlN favoured; the co-reactant by itself, from the clean face, goes on depositing its own metal", "550 to 650 °C": "the cycles deposit an excess of the co-reactant's metal, off the film's composition, with solid AlN favoured; the co-reactant by itself, from the clean face, goes on depositing its own metal"}, "°C": [100, 150, 200, 250, 300, 350, 400], "Sc in a cycle": [0, 0, 0, 0, 0, 0, 0], "Al in a cycle": [64000, 690000, 4200000, 12000000, 12000000, 11000000, 6300], "Sc from the precursor alone, with no sink for its carbon": [0, 0, 0, 0, 0, 0, 0], "Sc from the precursor alone, if its residues can form solids, and its carbon graphite, with no barrier": [0, 0, 0, 0, 0, 0, 0], "atoms from AlH3(N(CH3)3) alone, in one dose after a long exposure of the clean face": [64000, 690000, 4200000, 12000000, 29, 13, 27], "C left in broken ligands by its first dose": [1.2, 5.5, 12, 15, 17, 16, 13]}, "optB88-vdW": {"outcomes": {"50 °C": "the cycles deposit an excess of the co-reactant's metal; the co-reactant by itself, from the clean face, goes on depositing its own metal", "75 to 225 °C": "the cycles deposit an excess of the co-reactant's metal, with solid Al4C3 favoured; the co-reactant by itself, from the clean face, goes on depositing its own metal", "250 to 275 °C": "the cycles deposit an excess of the co-reactant's metal, with solid Al4C3 favoured", "300 to 350 °C": "the cycles deposit an excess of the co-reactant's metal, with solid AlN favoured", "375 to 400 °C": "the cycles deposit an excess of the co-reactant's metal, with solid AlN favoured; the co-reactant by itself, from the clean face, goes on depositing its own metal", "425 to 450 °C": "the cycles deposit an excess of the co-reactant's metal, with solid AlN favoured; the co-reactant by itself, from the clean face, goes on depositing its own metal; the precursor by itself deposits more if its residues can form Sc2C3", "475 to 650 °C": "the cycles deposit an excess of the co-reactant's metal, off the film's composition, with solid AlN favoured; the co-reactant by itself, from the clean face, goes on depositing its own metal; the precursor by itself deposits more if its residues can form Sc2C3"}, "°C": [100, 150, 200, 250, 300, 350, 400], "Sc in a cycle": [0, 0, 0, 0, 0, 0.055, 0.037], "Al in a cycle": [29000, 300000, 1800000, 6600000, 12000000, 1300, 8000], "Sc from the precursor alone, with no sink for its carbon": [0, 0, 0, 0, 0, 0.014, 0.023], "the same if its residues can form solids": [0, 0, 0, 0, 0, 0.026, 0.12], "Sc from the precursor alone, if its residues can form solids, and its carbon graphite, with no barrier": [0, 0, 0, 0, 0, 0.046, 0.63], "atoms from AlH3(N(CH3)3) alone, in one dose after a long exposure of the clean face": [29000, 300000, 1800000, 0, 0, 0, 11], "still_changing_in_the_last_cycle": "350 to 375 °C", "C left in broken ligands by its first dose": [1.7, 9.8, 13, 14, 15, 15, 12]}, "RPBE": {"outcomes": {"50 to 650 °C": "the cycles deposit an excess of the co-reactant's metal; the co-reactant by itself, from the clean face, goes on depositing its own metal"}, "°C": [100, 150, 200, 250, 300, 350, 400], "Sc in a cycle": [0, 0, 0, 0, 0, 0, 0], "Al in a cycle": [19000, 180000, 1100000, 3800000, 7800000, 9500000, 9100000], "Sc from the precursor alone, with no sink for its carbon": [0, 0, 0, 0, 0, 0, 0], "Sc from the precursor alone, if its residues can form solids, and its carbon graphite, with no barrier": [0, 0, 0, 0, 0, 0, 0], "atoms from AlH3(N(CH3)3) alone, in one dose after a long exposure of the clean face": [19000, 180000, 1100000, 3800000, 7800000, 9500000, 9100000], "C left in broken ligands by its first dose": [0, 0, 0, 0, 0, 0, 0]}, "rev-vdW-DF2, if every adsorbate crowds every other": {"50 to 100 °C": "the cycles deposit an excess of the co-reactant's metal; the co-reactant by itself, from the clean face, goes on depositing its own metal", "125 to 250 °C": "the cycles deposit an excess of the co-reactant's metal, with solid Al4C3 favoured; the co-reactant by itself, from the clean face, goes on depositing its own metal", "275 °C": "the cycles deposit an excess of the co-reactant's metal, with solid C favoured; the co-reactant by itself, from the clean face, goes on depositing its own metal", "300 °C": "the cycles deposit an excess of the co-reactant's metal, with solid Al4C3 favoured; the co-reactant by itself, from the clean face, goes on depositing its own metal", "325 to 375 °C": "the cycles deposit an excess of the co-reactant's metal; the co-reactant by itself, from the clean face, goes on depositing its own metal", "400 to 425 °C": "the cycles deposit an excess of the co-reactant's metal; the co-reactant by itself, from the clean face, goes on depositing its own metal; the precursor by itself deposits more if its residues can form Sc2C3", "450 to 650 °C": "the cycles deposit an excess of the co-reactant's metal, with solid AlN favoured; the co-reactant by itself, from the clean face, goes on depositing its own metal; the precursor by itself deposits more if its residues can form Sc2C3"}}, "one_simulated_cycle": {"about": "Cycle 100 of rev-vdW-DF2's simulation at 400 °C, on each nm². Only the largest amounts are given.", "doses": [{"dose": "Sc(MeCp)3", "gases_given_off_less_taken_up": {"cyclo[C(CH2)CHCHCHCH](g)": 0.069, "H2(g)": 0.06, "Sc(MeCp)3(g)": -0.03}, "left_after_its_purge": {"N*": 16, "Al*": 14, "C2*": 4.9, "C*": 1.9}, "change_in_solids": {"Al(s)": -0.043}}, {"dose": "AlH3(N(CH3)3)", "gases_given_off_less_taken_up": {"H2(g)": 30000, "AlH3(N(CH3)3)(g)": -20000, "N(CH3)3(g)": 20000, "C2H4(g)": 0.036, "cyclo[C(CH2)CHCHCHCH](g)": 0.0075, "C2H2(g)": 0.0069, "HCN(g)": 0.0066}, "left_after_its_purge": {"N*": 16, "Al*": 14, "C2*": 4.9, "C*": 1.9}, "change_in_solids": {"Al(s)": 20000}}]}, "simulated_window_up_to_400_°C": {"rev-vdW-DF2": "none", "r²SCAN+rVV10": "none", "optB88-vdW": "none", "RPBE": "none", "agreement": "No functional has one.", "rev-vdW-DF2, if every adsorbate crowds every other": "none"}}